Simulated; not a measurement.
{"formula": "CoPSe", "space_group": "Pmn2_1", "property": "relaxed structure and formation energy", "method": {"name": "r²SCAN", "program": "dft", "known_error": "On compounds other than oxides and halides in our tests, it missed measured formation enthalpies by 0.06 eV per atom and volumes by 1.6% on average. Its competing phases and elements may have used any of our builds. Put on one zero, their energies agreed within 0.13 meV per atom in nine of ten, but about one magnetic run in fifty ended in another state."}, "notes": ["A learned potential took the relaxation's first steps, and DFT finished it. No distortion of lower symmetry was looked for, except any that an order of spins or orbitals brings, so the crystal may be unstable against one.", "The hull is built from a list of measured and predicted phases of these elements, in the same method. Most of those were relaxed by a learned potential and then loosely by DFT, which in a few left the potential's cell as it was.", "In our tests the cohesive energies of 22 transition metals missed by 0.4 eV per atom on average, and a compound carries its elements' errors in proportion."], "caution": "Some of these results are doubtful; see the notes after them.", "values": {"formation_energy_eV_per_atom": -0.454, "energy_above_hull_meV_per_atom": 23, "cohesive_energy_eV_per_atom": 4.0, "band_gap_eV": 0.0, "states_at_fermi_level_per_eV_per_atom": 0.02, "unenhanced_sommerfeld_coefficient_mJ_per_K2_per_mol_of_atoms": 0.05, "density_g_per_cm3": 6.29, "volume_Å3_per_atom": 14.86, "magnetic_order": "none", "dimensions_of_bonding": 3, "is_polar": true, "nearest_neighbours_Å": {"Co–P": 2.24, "P–Se": 2.34}, "neighbours": {"Co": "3 P (1 at 2.24 and 2 at 2.26 Å) and 3 Se (1 at 2.35 and 2 at 2.38 Å) [CoP₃Se₃ octahedron, angles 82 to 101°]", "P": "3 Co (1 at 2.24 and 2 at 2.26 Å) and 1 Se at 2.34 Å", "Se": "1 P at 2.34 Å and 3 Co (1 at 2.35 and 2 at 2.38 Å)"}, "shortest_distances_of_other_pairs_Å": {"Co–Co": 3.48}, "lowest_mixture_of_other_formulas": [{"formula": "CoP2", "space_group": "P2_1/c", "share_of_atoms": 0.5, "formation_energy_eV_per_atom": -0.519, "structure_is_from": "the Materials Project"}, {"formula": "CoSe2", "space_group": "Pnnm", "share_of_atoms": 0.5, "formation_energy_eV_per_atom": -0.335, "structure_is_from": "the Materials Project"}], "energy_above_that_mixture_meV_per_atom": -27}, "measured": ["Measured on CoPSe (pyrite-type derivative, Pa-3): density 6.29 g/cm³ (298 K, high-pressure modification, X-ray density).", "Measured on CoPSe (pyrite type, high-pressure modification, Pa-3): density 6.29 g/cm³ (298 K, X-ray density)."], "structure": {"cell": {"a": 3.478, "b": 4.606, "c": 5.568}, "sites": [["Co", "2a", 0, 0.2301, 0], ["P", "2a", 0, 0.0398, 0.3693], ["Se", "2a", 0, 0.4489, 0.6186]], "relaxed_in": "r²SCAN", "before_relaxation": {"source": "a calculated one from the Alexandria database", "space_group": "Pmn2_1", "cell": {"a": 3.497, "b": 4.619, "c": 5.592}, "sites": [["Co", "2a", 0, 0.2294, 0], ["P", "2a", 0, 0.0377, 0.3673], ["Se", "2a", 0, 0.4503, 0.6194]]}}, "notes_on_the_results": {"notes": ["The states at the Fermi level are averaged over about 0.1 eV. Its bands overlap so little that this average may be what gives it most of them, so they and the Sommerfeld coefficient are only rough.", "Through its 3 Se, Co shares corners with 6 Co (Co–Se–Co 94 to 121°). That count leaves out P.", "The formation energy is relative to ferromagnetic fcc Co (lower in r²SCAN than its usual form), black P (measured enthalpies usually start from red P or else from white P, which lies higher) and trigonal Se.", "The crystal lies 23 meV per atom above another structure of this formula, one from the Materials Project in space group Pbca. That structure has a formation energy of −0.477 eV per atom and 14.7 Å³ per atom, and is listed with 24 atoms in its primitive cell. On its own mesh of k-points, that structure's gap is 0.9 eV in r²SCAN (a full calculation, which looks between those k-points, may find it up to 1 eV narrower, or closed). The Materials Project or the COD lists a sample in that space group.", "No lower state came from starting with parallel or opposed spins.", "It has no gap, as the valence and conduction bands overlap, by at least 0.03 eV.", "Its bands, in r²SCAN, touch or overlap only slightly, and that functional can close a real gap."]}, "run_times": {"relaxation_and_ground_state": ["The learned potential PET-OMat, first guess at the structure, which DFT may not use (6 atoms): 7 s on 4 vCPUs (AMD EPYC).", "r²SCAN single point, 14 runs: from 16 s (6 atoms, 384 k-points, light settings) to 40 s (6 atoms, 960 k-points) on 4 vCPUs (Intel Xeon), summing to 7.1 min.", "r²SCAN single point, 3 runs (12 atoms, spin-polarised, light settings): from 13 s (192 k-points) to 21 s (180 k-points) on 16 vCPUs (Intel Xeon), summing to 50 s.", "r²SCAN relaxation (6 atoms, 420 k-points, 7 steps): 42 s on 4 vCPUs (Intel Xeon).", "r²SCAN single point with band energies, 2 runs (6 atoms, 480 k-points): 12 s (bands at 396 k-points) and 24 s (bands at 1,264 k-points) on 16 vCPUs (Intel Xeon).", "r²SCAN single point with band energies, 2 runs (6 atoms, 480 k-points): 23 s (bands at 7 k-points) and 24 s (bands at 18 k-points) on 4 vCPUs (Intel Xeon).", "Together these used 58 vCPU-minutes."]}}